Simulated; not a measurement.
{"series": "Core levels after adsorption of the chlorosilanes on bare Ru(0001)", "what_changes": "the number of Cl", "about": "These values are gathered from the members' own records, and the series may have further members that aren't given here. A pair of members is compared in the methods that have both. The methods disagree on it if two put it in opposite orders, each by more than any stated margin, and it's otherwise too close to tell if one is within that margin. Signs are counted likewise. A percentage is null where the mean size is within the margin. Agreement between methods doesn't show that they're right.", "quantities": [{"quantity": "Si 2p3/2 binding energy from the Fermi level, in eV", "methods_and_checks": ["Plane-wave PAW DFT in VASP 6.6.1, as the difference of total energies with and without a core hole, corrected on a surface for the hole's periodic images. Each functional takes the same structure, which r²SCAN+rVV10 in our DFT code relaxed, mostly from a learned potential's proposal. Each element's binding energies are tied to one measured line, so the functionals' agreement on their size shows little, and it's their changes between members that test them. The runs have a frozen core, and on our test molecules r²SCAN's 2p shifts of Al, Si, P and S were on average 6 to 7% larger than all-electron PySCF's, by up to 0.6 eV, and some metals' were off by as large a share or more. A small shift whose initial- and final-state parts nearly cancel can be off by a larger one. A member with unlike atoms of an element gives the sort that its note names. Unless the quantity names an element, that atom can be of another element from one member to the next, as the one that binds comes first. Outside metals each face has its own zero, its vacuum level, so a change of binding energy between faces includes that of their potentials, and spectra wouldn't show it as it stands. Members can differ in their site and coverage, and their own records have the known errors."], "members": [{"member": "SiHCl3", "note": "2p3/2 of Si in SiHCl3, bonded to H and 3 Cl; its sort is unchecked against measurements", "r²SCAN": 103.07, "RPBE": 102.79, "PBEsol": 102.74}, {"member": "SiCl4", "note": "2p3/2 of Si in SiCl4, bonded to 4 Cl; its sort is unchecked against measurements", "r²SCAN": 103.34, "RPBE": 103.02, "PBEsol": 103.01}], "agreement": {"margin": 0.1, "all methods": {"on_each_member's_sign": {"agree": 2, "disagree": 0}, "on_each_pair's_order": {"agree": 1, "disagree": 0}}, "RPBE against r²SCAN": {"on_each_member's_sign": {"agree": 2, "disagree": 0}, "on_each_pair's_order": {"agree": 1, "disagree": 0}, "mean_difference": -0.3, "mean_absolute_difference_as_percent_of_the_mean_size": 0.3, "mean_absolute_difference_in_changes_between_members_as_percent_of_their_mean_size": 14.8}, "PBEsol against r²SCAN": {"on_each_member's_sign": {"agree": 2, "disagree": 0}, "on_each_pair's_order": {"agree": 1, "disagree": 0}, "mean_difference": -0.33, "mean_absolute_difference_as_percent_of_the_mean_size": 0.3, "mean_absolute_difference_in_changes_between_members_as_percent_of_their_mean_size": 0.0}}}, {"quantity": "shift of the named atom's line from the free molecule's, in eV", "methods_and_checks": ["Plane-wave PAW DFT in VASP 6.6.1, as the difference of total energies with and without a core hole, corrected on a surface for the hole's periodic images. Each functional takes the same structure, which r²SCAN+rVV10 in our DFT code relaxed, mostly from a learned potential's proposal. Each element's binding energies are tied to one measured line, so the functionals' agreement on their size shows little, and it's their changes between members that test them. The runs have a frozen core, and on our test molecules r²SCAN's 2p shifts of Al, Si, P and S were on average 6 to 7% larger than all-electron PySCF's, by up to 0.6 eV, and some metals' were off by as large a share or more. A small shift whose initial- and final-state parts nearly cancel can be off by a larger one. A member with unlike atoms of an element gives the sort that its note names. Unless the quantity names an element, that atom can be of another element from one member to the next, as the one that binds comes first. Outside metals each face has its own zero, its vacuum level, so a change of binding energy between faces includes that of their potentials, and spectra wouldn't show it as it stands. Members can differ in their site and coverage, and their own records have the known errors."], "members": [{"member": "SiHCl3", "note": "2p3/2 of Si in SiHCl3, bonded to H and 3 Cl; counted from free SiHCl3's Si bonded to H and 3 Cl; its sort is unchecked against measurements", "r²SCAN": -1.43, "RPBE": -1.67, "PBEsol": -1.47}, {"member": "SiCl4", "note": "2p3/2 of Si in SiCl4, bonded to 4 Cl; counted from free SiCl4's Si bonded to 4 Cl; its sort is unchecked against measurements", "r²SCAN": -1.82, "RPBE": -2.02, "PBEsol": -1.81}], "agreement": {"margin": 0.1, "all methods": {"on_each_member's_sign": {"agree": 2, "disagree": 0}, "on_each_pair's_order": {"agree": 1, "disagree": 0}}, "RPBE against r²SCAN": {"on_each_member's_sign": {"agree": 2, "disagree": 0}, "on_each_pair's_order": {"agree": 1, "disagree": 0}, "mean_difference": -0.22, "mean_absolute_difference_as_percent_of_the_mean_size": 13.5, "mean_absolute_difference_in_changes_between_members_as_percent_of_their_mean_size": 10.3}, "PBEsol against r²SCAN": {"on_each_member's_sign": {"agree": 2, "disagree": 0}, "on_each_pair's_order": {"agree": 1, "disagree": 0}, "mean_difference": -0.015, "mean_absolute_difference_as_percent_of_the_mean_size": 1.5, "mean_absolute_difference_in_changes_between_members_as_percent_of_their_mean_size": 12.8}}}, {"quantity": "Cl 2p3/2 binding energy from the Fermi level, in eV", "methods_and_checks": ["Plane-wave PAW DFT in VASP 6.6.1, as the difference of total energies with and without a core hole, corrected on a surface for the hole's periodic images. Each functional takes the same structure, which r²SCAN+rVV10 in our DFT code relaxed, mostly from a learned potential's proposal. Each element's binding energies are tied to one measured line, so the functionals' agreement on their size shows little, and it's their changes between members that test them. The runs have a frozen core, and on our test molecules r²SCAN's 2p shifts of Al, Si, P and S were on average 6 to 7% larger than all-electron PySCF's, by up to 0.6 eV, and some metals' were off by as large a share or more. A small shift whose initial- and final-state parts nearly cancel can be off by a larger one. A member with unlike atoms of an element gives the sort that its note names. Unless the quantity names an element, that atom can be of another element from one member to the next, as the one that binds comes first. Outside metals each face has its own zero, its vacuum level, so a change of binding energy between faces includes that of their potentials, and spectra wouldn't show it as it stands. Members can differ in their site and coverage, and their own records have the known errors."], "members": [{"member": "SiHCl3", "note": "2p3/2 of Cl in SiHCl3, bonded to Si, and to Ru of the surface; its sort is unchecked against measurements", "r²SCAN": 200.78, "RPBE": 200.65, "PBEsol": 200.58}, {"member": "SiCl4", "note": "2p3/2 of Cl in SiCl4, bonded to Si, and to Ru of the surface; its sort is unchecked against measurements", "r²SCAN": 200.74, "RPBE": 200.58, "PBEsol": 200.53}], "agreement": {"margin": 0.1, "all methods": {"on_each_member's_sign": {"agree": 2, "disagree": 0}, "on_each_pair's_order": {"agree": 0, "disagree": 0, "too_close_to_tell": 1}}, "RPBE against r²SCAN": {"on_each_member's_sign": {"agree": 2, "disagree": 0}, "on_each_pair's_order": {"agree": 0, "disagree": 0, "too_close_to_tell": 1}, "mean_difference": -0.145, "mean_absolute_difference_as_percent_of_the_mean_size": 0.1, "mean_absolute_difference_in_changes_between_members_as_percent_of_their_mean_size": null}, "PBEsol against r²SCAN": {"on_each_member's_sign": {"agree": 2, "disagree": 0}, "on_each_pair's_order": {"agree": 0, "disagree": 0, "too_close_to_tell": 1}, "mean_difference": -0.205, "mean_absolute_difference_as_percent_of_the_mean_size": 0.1, "mean_absolute_difference_in_changes_between_members_as_percent_of_their_mean_size": null}}}, {"quantity": "shift from the substrate's own line, of a surface atom that the species has changed, in eV", "methods_and_checks": ["Plane-wave PAW DFT in VASP 6.6.1, as the difference of total energies with and without a core hole, corrected on a surface for the hole's periodic images. Each functional takes the same structure, which r²SCAN+rVV10 in our DFT code relaxed, mostly from a learned potential's proposal. Each element's binding energies are tied to one measured line, so the functionals' agreement on their size shows little, and it's their changes between members that test them. The runs have a frozen core, and on our test molecules r²SCAN's 2p shifts of Al, Si, P and S were on average 6 to 7% larger than all-electron PySCF's, by up to 0.6 eV, and some metals' were off by as large a share or more. A small shift whose initial- and final-state parts nearly cancel can be off by a larger one. A member with unlike atoms of an element gives the sort that its note names. Unless the quantity names an element, that atom can be of another element from one member to the next, as the one that binds comes first. Outside metals each face has its own zero, its vacuum level, so a change of binding energy between faces includes that of their potentials, and spectra wouldn't show it as it stands. Members can differ in their site and coverage, and their own records have the known errors."], "members": [{"member": "SiHCl3", "note": "3d5/2 of surface Ru bonded to 9 Ru, and to Cl of the species; its sort is unchecked against measurements", "r²SCAN": -0.33, "RPBE": -0.32, "PBEsol": -0.29}, {"member": "SiCl4", "note": "3d5/2 of surface Ru bonded to 9 Ru, and to Cl of the species; its sort is unchecked against measurements", "r²SCAN": -0.33, "RPBE": -0.32, "PBEsol": -0.28}], "agreement": {"margin": 0.1, "all methods": {"on_each_member's_sign": {"agree": 2, "disagree": 0}, "on_each_pair's_order": {"agree": 0, "disagree": 0, "too_close_to_tell": 1}}, "RPBE against r²SCAN": {"on_each_member's_sign": {"agree": 2, "disagree": 0}, "on_each_pair's_order": {"agree": 0, "disagree": 0, "too_close_to_tell": 1}, "mean_difference": 0.01, "mean_absolute_difference_as_percent_of_the_mean_size": 3.0, "mean_absolute_difference_in_changes_between_members_as_percent_of_their_mean_size": null}, "PBEsol against r²SCAN": {"on_each_member's_sign": {"agree": 2, "disagree": 0}, "on_each_pair's_order": {"agree": 0, "disagree": 0, "too_close_to_tell": 1}, "mean_difference": 0.045, "mean_absolute_difference_as_percent_of_the_mean_size": 13.6, "mean_absolute_difference_in_changes_between_members_as_percent_of_their_mean_size": null}}}]}